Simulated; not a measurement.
{"property": "XPS core-level shifts at a defect", "host": "germanium", "formula": "Ge", "space_group": "Fd-3m", "defect": "Bi on a site of Ge next to Bi on a site of Ge", "symbol": "Bi_Ge–Bi_Ge(0)", "charge": 0, "series": ["Core-level shifts of Bi in germanium", "Core-level shifts of the host's atoms around a guest on a site of Ge next to Bi on a site of Ge in germanium"], "method": "Every value is calculated by DFT, and not measured, in the plane-wave PAW program VASP 6.6.1. The cell has 216 sites, on the measured lattice (at 298 K, doi:10.1107/S0021889875010965), with one mean-value k-point, a cutoff of 410 eV, a finer grid for the density than usual and the PAW files Bi_d and Ge_GW. The Ge that gets a hole has Ge_d_GW instead, whose d shell is in the valence, both with the hole and without, but not in the relaxation or the table of atoms. The start is the lowest state of this charge in an earlier search of many sites, shapes and spins, in r²SCAN and HSE06. Its relaxation is in the meta-GGA r²SCAN, as a closed shell. That state's bonds, charges and core levels are used to choose at most three atoms, within 5.5 Å of the defect. On that structure, r²SCAN, the screened hybrid HSE06 and the GGA PBEsol give each one's binding energy as the difference of two total energies (ΔSCF), without and with a whole core hole. Its electron leaves the cell, the valence electrons relax, and the atoms and the other core electrons are held. The hole has no spin, and there is no spin–orbit coupling. Such an energy holds a constant of the PAW file, so only its shift is given, from a reference in the same supercell. Our own code aligns each cell with the perfect one by its far atoms' core levels, and takes out the potential of a charged defect's images, as Kumagai and Oba's point charges (Phys. Rev. B 89, 195205) in the crystal's calculated static permittivity. Bader charges are from critic2, with the smooth valence density summed in the whole density's basins, so they can differ from all-electron ones. The warm-ups start from neutral atoms' density, which in a charged cell draws a harmless warning from VASP's mixer (BRMIX).", "definitions": "A positive shift is to a higher binding energy. It's that between two peaks of one sample, with one Fermi level, in the limit of few defects. A defect that moves the Fermi level also moves all the peaks together, which isn't counted. A charged defect's own potential is counted, with no screening by free carriers or by a nearby defect of the other sign. The initial-state part is from the Kohn–Sham core level in the ground state, and the screening part is the rest, which is negative where the electrons screen the hole better than at the reference. The final state is the one that an SCF with a closed shell reached, and there are no satellites, widths or intensities. Few atoms lie beside a dilute defect, so a shift doesn't show that its peak could be seen. A small v is a vacancy.", "lab_check": "This method missed its lab check, whose mark was a mean miss of 25%. On 36 shifts of a host's atom with one or two known bonds changed, r²SCAN's mean miss was 0.63 eV, or 56% of the measured shifts' mean size (59% in HSE06 and 52% in PBEsol). Of the 34 that were measured at 0.3 eV or more, it gave 33 the right sign and 1 almost no shift, but it gave the smaller shift of Si–H in silicon the wrong sign. All are lines of O, C, Si, Ge or As, so no metal's line was checked, and none was measured at a lone defect in a bulk crystal. They are of the same bond at a surface, at an interface or in a film, where its strain, screening and charge differ. Our shift was too large in 13 of the 14 where our defect was charged (mostly O–H), and too small in 15 of the 22 where it was neutral. On 6 shifts between two forms of a guest, mostly in heavily doped or implanted samples, r²SCAN's mean miss was 2.55 eV (89%), with every sign right. Most of that miss is from two shifts in SiO₂ between forms of opposite charge, which it made about 2.5 times too large.", "known_error": "In our tests in r²SCAN, a cell about twice as large moved 35 shifts at 16 charged defects by a mean 0.02 eV (1.5% of their mean size) and at most 0.08, and 12 shifts at 6 neutral ones by a mean 0.04 eV (6%) and at most 0.15, at a deep defect in silicon. A cutoff of 600 eV with harder PAW files for the light elements moved 20 shifts by a mean 0.01 eV (0.7%). Like atoms' core levels in the perfect cells differ by up to 0.04 eV, and mostly by under 0.01, so a shift of under 0.1 eV means little. Searching 61 defects again, with three times the random moves, found a lower state at 7 of their 183 stable charges (4%).", "notes": ["With one k-point, atoms that should be alike beside a deep defect in silicon can differ in their places and shifts, and the most shifted of them is the one given. This host's narrow gap probably gives it the same error.", "Bi's PAW file holds its 5s and 5p shells frozen. It wasn't tested, but in our tests on gas molecules such files made W's and Pt's 4f shifts 31 and 4% larger than all-electron ΔSCF's in PySCF."], "lines": [{"line": "Bi 4f", "atom": "Bi1", "which": "the defect's own Bi", "neighbours_in_r²SCAN": "6 Ge at 2.66 to 3.21 Å and 1 Bi at 3.30 Å", "Bader_charge_in_r²SCAN_e": 0.12, "against": "the line of Bi_Ge(+1) in the same crystal", "shift_eV": {"r²SCAN": -0.84, "HSE06": -0.85, "PBEsol": -0.71}, "agreement_between_methods": "The three methods agree on the sign. They span 0.14 eV, or 18% of their mean size.", "parts_in_r²SCAN_eV": {"initial_state": -0.71, "screening": -0.13}, "alignment_and_images_included_in_r²SCAN_eV": -0.1, "reference_sites_in_r²SCAN": [{"neighbours": "4 Ge at 2.68 to 2.69 Å", "Bader_charge_e": 0.04}]}, {"line": "Ge 2p", "atom": "Ge4", "which": "the Ge whose bonds the defect changes most, or one of several such, which is on or near a site of its own, 2.7 Å from the nearest part of the defect", "neighbours_in_r²SCAN": "3 Ge at 2.42 to 2.48 Å and 1 Bi at 2.66 Å", "Bader_charge_in_r²SCAN_e": -0.07, "against": "the line of Ge in the perfect crystal", "shift_eV": {"r²SCAN": -0.21, "HSE06": -0.21, "PBEsol": -0.17}, "agreement_between_methods": "The three methods agree on the sign. They span 0.04 eV, or 20% of their mean size.", "parts_in_r²SCAN_eV": {"initial_state": -0.06, "screening": -0.15}, "alignment_and_images_included_in_r²SCAN_eV": 0.09, "reference_sites_in_r²SCAN": [{"neighbours": "4 Ge at 2.45 Å", "Bader_charge_e": 0.0}]}], "structure_in_r²SCAN": {"shape": "One Bi lies between the sites, with 6 Ge at 2.66 to 3.21 Å and 1 Bi at 3.30 Å. One Bi lies 0.38 Å from a 4-fold site of Ge, with 3 Ge at 2.71 Å and 1 Bi at 3.30 Å. A 4-fold site of Ge is empty, 1.23 Å from the Bi and 2.07 Å from the Bi. Those two atoms are 3.30 Å apart.", "largest_force_eV_per_Å": 0.02, "triplet_above_the_closed_shell_at_this_structure_and_k_point_eV": 0.71, "nearest_and_most_shifted_atoms": {"columns": "atom, x, y and z (Å from the defect's middle), Bader charge (e), and initial-state shift (eV; Bi 4f and Ge 2p) from its own site in the perfect crystal, or for one of the defect's own atoms from its reference. The initial-state shifts of Ge are rough here, with the d shell frozen, which has moved them by up to 0.6 eV, or more than their size", "rows": ["Bi1 0.871 0.871 -0.871 +0.12 -0.71", "Bi2 -1.033 -1.034 1.034 +0.14 -0.70", "Ge3 -1.489 1.734 -1.733 -0.07 -0.12", "Ge4 1.733 1.734 1.489 -0.07 -0.12", "Ge5 1.734 -1.489 -1.734 -0.07 -0.12", "Ge6 -2.733 -2.733 -0.215 -0.05 -0.03", "Ge7 0.215 -2.733 2.733 -0.05 -0.03", "Ge8 -2.733 0.215 2.733 -0.05 -0.03", "Ge9 0.105 3.077 -3.077 +0.00 -0.03", "Ge10 3.077 3.077 -0.106 +0.00 -0.03", "Ge11 3.077 0.106 -3.077 +0.00 -0.03", "Ge12 4.393 1.570 -1.570 +0.00 +0.08", "Ge13 1.569 4.393 -1.570 +0.00 +0.08", "Ge14 1.569 1.570 -4.393 +0.00 +0.08", "Ge15 1.591 -1.276 4.125 +0.00 +0.01", "Ge16 -1.276 1.591 4.125 +0.00 +0.01", "Ge17 4.419 -1.250 1.251 +0.00 +0.08", "Ge18 -1.251 -1.251 -4.420 +0.00 +0.08"]}, "references": {"Bi_Ge(+1)": "One Bi lies on a 4-fold site of Ge, with 4 Ge at 2.68 to 2.69 Å."}, "primitive_cell_Å": ["0.0000 2.8289 -2.8289", "-2.8285 -2.8288 0.0000", "0.0000 2.8289 2.8289"], "supercell_matrix": [[3, 6, 3], [3, 0, 3], [3, 0, -3]], "nearest_image_Å": 17}, "run_times": ["r²SCAN relaxation in VASP, with core levels and a triplet's single point, 2 runs (216 atoms): 1,741 to 2,168 s each on 16 vCPUs (AMD EPYC).", "r²SCAN relaxation of the perfect cell in VASP, with core levels (216 atoms): 403 s on 16 vCPUs (AMD EPYC).", "r²SCAN single point in VASP, and its Bader charges in critic2, 3 runs (216 atoms): 758 to 1,126 s each on 16 vCPUs (AMD EPYC).", "r²SCAN single points without a core hole and with each, in VASP, from a semilocal warm-up, 4 runs (216 atoms): 749 to 1,184 s each on 16 vCPUs (AMD EPYC, Intel Xeon).", "HSE06 single point without a core hole, in VASP, from a semilocal warm-up, 5 runs (216 atoms): 1,335 to 2,109 s each on 16 vCPUs (AMD EPYC, Intel Xeon).", "HSE06 single point with a core hole, in VASP, from a semilocal warm-up, 4 runs (216 atoms): 1,995 to 2,961 s each on 16 vCPUs (AMD EPYC, Intel Xeon).", "PBEsol single points without a core hole and with each, in VASP, from a semilocal warm-up, 4 runs (216 atoms): 351 to 461 s each on 16 vCPUs (AMD EPYC).", "PBEsol single point without a core hole, in VASP, from a semilocal warm-up (216 atoms): 180 s on 16 vCPUs (AMD EPYC)."]}